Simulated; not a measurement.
{"formula": "Mg2AgGa2", "space_group": "C2/m", "property": "electric field gradients and quadrupole couplings", "method": {"name": "r²SCAN", "program": "dft", "known_error": "In our tests on 74 crystals, 83 quadrupole couplings of various elements lay typically 10% from the measured ones, and within 25% four times in five, though small ones can be far off."}, "notes": ["The gradients are for atoms at rest. Vzz is the tensor's principal value of largest size. A coupling is the size of eQVzz/h, for the isotope's tabulated quadrupole moment Q (Stone, IAEA, INDC(NDS)-0833, 2021). A site's number counts its element's sites in the structure's order."], "caution": "Some of these results are doubtful; see the notes after them.", "values": {"sites": {"Mg1": {"Vzz_1e21_V_per_m2": 0.58, "asymmetry": 0.42, "isotope": "25Mg", "quadrupole_coupling_size_MHz": 2.81, "highest_NQR_line_MHz": 0.816}, "Mg2": {"Vzz_1e21_V_per_m2": -0.56, "asymmetry": 0.67, "isotope": "25Mg", "quadrupole_coupling_size_MHz": 2.72, "highest_NQR_line_MHz": 0.76}, "Ag": {"Vzz_1e21_V_per_m2": 7.09, "asymmetry": 0.28}, "Ga1": {"Vzz_1e21_V_per_m2": 7.52, "asymmetry": 0.26, "Vzz_axis": "at 89° to its shortest bond (to Ga)", "isotope": "69Ga", "quadrupole_coupling_size_MHz": 31.1, "highest_NQR_line_MHz": 15.7}, "Ga2": {"Vzz_1e21_V_per_m2": -3.69, "asymmetry": 0.94, "Vzz_axis": "towards a neighbouring Ag", "isotope": "69Ga", "quadrupole_coupling_size_MHz": 15.3, "highest_NQR_line_MHz": 8.69}}}, "structure": {"cell": {"a": 9.895, "b": 4.405, "c": 9.321, "beta": 111.92}, "sites": [["Mg", "4i", 0.0317, 0, 0.3417], ["Mg", "4i", 0.1689, 0, 0.0828], ["Ag", "4i", 0.2745, 0, 0.6544], ["Ga", "4i", 0.3717, 0, 0.3982], ["Ga", "4i", 0.4652, 0, 0.1229]], "relaxed_in": "r²SCAN", "starting_structure": "a calculated one from the Alexandria database"}, "ground_state": {"method": "r²SCAN", "program": "dft", "energy_above_hull_meV_per_atom": 42, "magnetic_order": "none"}, "notes_on_the_results": {"notes": ["By Löwdin's projections, Ga1's p orbital along the axis of Vzz holds 0.86 electrons, and the two across it 1.05 each on average; Ga2's p orbital along the axis of Vzz holds 1.16 electrons, and the two across it 1.00 each on average. These counts move charge from anions to cations, so they compare only between sites with like neighbours, and to about 0.03 electron. In our tests an imbalance of under 0.2 electron followed the gradient poorly.", "At Mg1, Mg2 and Ag, a coarser mesh of k-points may change the gradient by up to a quarter, or by 0.04 × 10²¹ V/m² where it is small.", "Where the asymmetry is near 1, Vzz's sign and axis say little."]}, "run_times": {"this_property": ["r²SCAN single point with electric field gradients, 2 runs (10 atoms): 20 s (960 k-points) and 53 s (2,304 k-points) on 16 vCPUs (Intel Xeon).", "r²SCAN single point (10 atoms, 540 k-points): 37 s on 16 vCPUs (Intel Xeon).", "Together these used 29 vCPU-minutes."]}}